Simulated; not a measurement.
{"formula": "NiFeTe3", "space_group": "P-6c2", "property": "orbital make-up of the electronic states", "method": {"name": "r²SCAN, with Löwdin's projections of the states", "program": "our DFT code", "known_error": "In our tests on 61 crystals, our DFT code and VASP agreed within 0.05 eV on a centre and 1 point on a share nine times in ten, but another choice of orbitals often changes a share by 10 to 60% of itself, and typically moves a centre by 0.1 eV, or by 0.3 for an early metal's d and 0.7 for a metal's p."}, "notes": ["Our DFT code projects the states on free atoms' orbitals, made orthogonal by Löwdin's method, and our own script averages over energy, so counts and shares are approximate.", "A shell's centre is the mean energy of the middle 80% of its filled states, over all its element's atoms, and its marks are the means around their 10% and 90% points. Its count includes its share of the bonds, so a formally empty shell has one too.", "Energies are from the Fermi level, and states are counted down to −12 eV, or −17 for Te 5s and Te 5p. A shell may have gaps between its marks, so its centre is a mean and needn't be a level. Weight in a distant band can pull a mark far out, and the centre too.", "Densities of states are of both spins, and are converged to about 5%, except beside narrow peaks and in dips. Those at the Fermi level are averaged over about 0.1 eV, so beside a steep edge they take in its tail.", "The rest of the states lies in shells that aren't named, such as most elements' outer s, or in no orbital, as between the atoms. Most metals' empty p shells aren't projected on, so their neighbours' counts and shares take in part of that weight.", "These states are calculated without spin–orbit coupling, which would split Te 5p.", "The remaining notes are on the crystal's structure and ground state.", "r²SCAN can give a metal moments that are too large, or that the real one lacks, and can choose the wrong order."], "caution": "The crystal's structure or ground state is in some doubt; see the notes after the results.", "structure": {"cell": {"a": 6.892, "c": 5.379}, "sites": [["Ni", "2a", 0, 0, 0], ["Fe", "2c", "1/3", "2/3", 0], ["Te", "6k", 0.3351, 0.0117, 0.25]], "relaxed_in": "r²SCAN", "starting_structure": "a calculated one from the Alexandria database"}, "values": {"filled_shells": {"Ni 3d": {"electrons_per_atom": 8.9, "centre_eV": -2.14, "lower_mark_eV": -3.8, "upper_mark_eV": -0.9}, "Fe 3d": {"electrons_per_atom": 6.7, "centre_eV": -3.13, "lower_mark_eV": -4.9, "upper_mark_eV": -0.8}, "Te 5s": {"electrons_per_atom": 1.9, "centre_eV": -11.77, "lower_mark_eV": -13.0, "upper_mark_eV": -7.3}, "Te 5p": {"electrons_per_atom": 4.3, "centre_eV": -3.56, "lower_mark_eV": -6.0, "upper_mark_eV": -0.8}}, "states_at_the_fermi_level_per_eV_per_atom": 0.64, "mean_states_per_eV_per_atom_in_ranges_from_the_fermi_level": {"−1.5 to 0 eV": 0.8, "−0.3 to 0 eV": 0.75, "0 to 0.3 eV": 0.6, "0 to 1.5 eV": 0.76}, "shares_at_the_fermi_level_percent": {"Te 5p": 46, "Fe 3d": 30, "Ni 3d": 16, "Te 5s": 2, "the rest": 5}, "states_at_the_fermi_level_per_eV_per_atom_of_its_element": {"Ni 3d": 0.53, "Fe 3d": 0.97, "Te 5s": 0.021, "Te 5p": 0.49}}, "ground_state": {"method": "r²SCAN", "program": "our DFT code", "energy_above_hull_meV_per_atom": 114, "magnetic_order": "antiferromagnetic"}, "notes_on_the_results": {"notes": ["Within 1.5 eV of the Fermi level the density of states, per eV and atom and averaged over about 0.1 eV, is highest (1.65) at the lower end of that range. Within 1.5 eV of the Fermi level it is lowest (0.54) at −0.60 eV.", "The remaining notes are on the crystal's structure and ground state.", "In its magnetic order, a distortion strains the crystal by up to 0.4% and shifts atoms by up to 0.02 Å, which is averaged out in the structure that is given."]}, "run_times": {"this_property": ["Our DFT code, r²SCAN single point with density of states (20 atoms, 105 k-points, 720-point k-mesh for the density of states, spin-polarised): 2.8 min on 16 vCPUs (AMD EPYC)."]}}